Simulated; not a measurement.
{"material": "WP₂ on ZnO(0001)", "family": "contacts to zinc oxide and gallium oxide", "design": {"semiconductor": "ZnO", "face": "(0001)", "contact": "WP2"}, "name": "WP₂ on ZnO(0001)", "semiconductor": "ZnO", "semiconductor_face": "(0001)", "contact": "WP2", "contact_structure": "relaxed from COD 1537273", "contact_space_group": "Cmc2_1", "spin": "none, so any magnetic order is left out", "terminating_element": null, "segregated_element": null, "method": "Periodic cells of alternating semiconductor and contact, each with two interfaces and its own orientation of the contact, which takes the strain. The learned potential PET-MAD chose each cell's endings and arrangement. Our DFT code then relaxed all but the semiconductor's middle in r²SCAN (PAW, 480 eV). A barrier joins r²SCAN's Fermi level to the bulk's HSE06 band edges through the electrostatic potential in that middle, with spin–orbit coupling in the valence edge. It is the named face's, and the interface energy is the mean of that face's and the opposite one's. The interface energy is against the bulk semiconductor and the strained contact, whose strain energy is the learned potential's, at the chemical potentials given, which are in the middle of any range that is left free, and against the pure element for any added atoms. That with no reservoir has each cell at the potentials that favour it least, of those that the two crystals allow. A relaxation has settled once its forces are under 0.12 eV/Å and the next step promises under 0.03 eV, or once they are under 0.35 eV/Å and two steps have gained under 0.03 eV.", "check_against_measurements": {"summary": "This method failed its comparison with measurements on such contacts. Against published electron barriers of 28 contacts on ZnO and β-Ga₂O₃, it was 0.57 eV off (root mean square), and 0.28 eV too low on average. The difference between two contacts was 0.75 eV off, which is worse than the 0.25 eV of predicting none, as it makes barriers vary with the metal far more than measured ones do. Compounds and interface energies are unchecked. That comparison came before the search was made to favour stoichiometric faces, and a rerun of most of its cases was still worse than predicting none. The calculated gaps of ZnO and β-Ga₂O₃ are only 2.50 and 4.19 eV, against a measured 3.35 (as quoted in Allen's thesis, University of Canterbury, 2008) and 4.88 (as quoted by Mock et al., Physical Review B 96, 245205, 2017), so hole barriers are probably too low. So these values are this method's, and aren't known to be a real contact's.", "properties": {}}, "notes": ["on this polar face the barrier is rough, as the potential's slope in the semiconductor's middle is followed in a straight line to the face", "every interface is clean and at 0 K; the search lets the outer 3 to 4 Å of each crystal mix, which for a reactive metal can take up most or all of the contact, as that may be only 11 Å thick", "the search is short and can miss the lowest arrangement, and the barriers have no image lowering or band bending", "the k-mesh is shifted to leave out the zone's centre, so states at a band's very edge aren't sampled; a negative barrier means that the Fermi level lies in the band, and its size is rough", "VASP supplied the band edges' small steps from the k-mesh to the true extrema, and the spin–orbit shift", "in choosing the cells, any more or less O than a stoichiometric face has was priced at whichever end of the semiconductor's range of chemical potentials favours it least", "the search could add or remove outer atoms, so the element that meets the contact needn't be the one that usually ends this face"], "caution": "Some of these results are doubtful; see the notes after them.", "electron_barrier_eV": 0.19, "hole_barrier_eV": 2.3, "hse06_band_gap_eV": 2.5, "interface_energy_J_per_m2": 1.58, "interface_energy_with_no_reservoir_J_per_m2": 1.84, "values_are": "means over the cells", "cells_without_a_result": 0, "barrier_standard_error_eV": 0.19, "barrier_standard_error_is": "from the 0.27 eV by which such a contact's cells usually scatter", "chemical_potentials_against_the_elements_eV": {"Zn": -1.64, "O": -1.64, "W": -0.61, "P": -0.3}, "cells": [{"contact_face": "(001)", "contact_strains_percent": [1.8, 0.4], "area_angstrom2": 72.7, "formula": "O72P53W24Zn71", "electron_barrier_eV": 0.13, "hole_barrier_eV": 2.37, "interface_energy_J_per_m2": 1.64, "rough_electron_barrier_at_the_opposite_face_eV": -0.18, "k_mesh": [4, 2, 1], "largest_force_eV_per_angstrom": 0.169, "relaxation_settled": true, "thickest_mixed_layer_angstrom": 0.0, "contact_atoms": 77, "contact_atoms_over_3.6_angstrom_from_the_semiconductors": 58, "structure_from_the_learned_potential": {"lattice_angstrom": [[6.478, 0.0, 0.0], [0.0, 11.219, 0.0], [-1.175, -0.988, 39.857]], "species": ["P", "P", "P", "P", "P", "P", "P", "P", "W", "W", "W", "W", "P", "P", "P", "P", "O", "O", "O", "O", "O", "O", "O", "O", "Zn", "Zn", "Zn", "Zn", "Zn", "Zn", "Zn", "O", "O", "O", "O", "O", "O", "O", "O", "Zn", "Zn", "Zn", "Zn", "Zn", "Zn", "Zn", "Zn", "O", "O", "O", "O", "O", "O", "O", "O", "Zn", "Zn", "Zn", "Zn", "Zn", "Zn", "Zn", "Zn", "O", "O", "O", "O", "O", "O", "O", "O", "Zn", "Zn", "Zn", "Zn", "Zn", "Zn", "Zn", "Zn", "O", "O", "O", "O", "O", "O", "O", "O", "Zn", "Zn", "Zn", "Zn", "Zn", "Zn", "Zn", "Zn", "O", "O", "O", "O", "O", "O", "O", "O", "Zn", "Zn", "Zn", "Zn", "Zn", "Zn", "Zn", "Zn", "O", "O", "O", "O", "O", "O", "O", "O", "Zn", "Zn", "Zn", "Zn", "Zn", "Zn", "Zn", "Zn", "O", "O", "O", "O", "O", "O", "O", "O", "Zn", "Zn", "Zn", "Zn", "Zn", "Zn", "Zn", "Zn", "O", "O", "O", "O", "Zn", "O", "O", "O", "O", "Zn", "Zn", "Zn", "Zn", "Zn", "Zn", "Zn", "P", "P", "P", "P", "P", "P", "P", "P", "P", "W", "W", "W", "W", "P", "P", "P", "P", "P", "P", "P", "P", "W", "W", "W", "W", "P", "P", "P", "P", "P", "P", "P", "P", "W", "W", "W", "W", "P", "P", "P", "P", "P", "P", "P", "P", "W", "W", "W", "W", "P", "P", "P", "P", "P", "P", "P", "P", "W", "W", "W", "W"], "cartesian_positions_angstrom": [[2.373, 1.361, -14.542], [3.908, 6.978, -14.557], [5.59, 1.307, -14.489], [0.691, 6.927, -14.501], [5.628, 4.244, -13.57], [0.67, 9.858, -13.559], [2.476, 4.23, -13.488], [3.803, 9.858, -13.498], [5.482, 8.162, -13.132], [0.8, 2.528, -13.096], [2.261, 8.041, -13.072], [4.032, 2.427, -13.055], [5.283, 5.964, -12.32], [1.002, 0.33, -12.258], [3.283, 0.336, -12.174], [3.022, 5.93, -12.178], [1.053, 2.8, -11.045], [5.222, 8.431, -10.938], [1.942, 8.377, -10.908], [4.329, 2.859, -10.889], [5.863, 5.704, -10.848], [0.39, 11.203, -10.77], [3.494, 11.109, -10.625], [2.947, 5.672, -10.593], [0.33, 7.413, -10.203], [6.008, 2.125, -10.124], [5.196, 10.177, -10.125], [3.588, 7.612, -10.083], [2.598, 2.469, -10.011], [1.89, 10.054, -9.963], [4.516, 4.56, -9.942], [0.112, 7.467, -8.257], [6.318, 1.866, -8.228], [3.088, 1.903, -8.226], [4.938, 10.276, -8.207], [3.356, 7.501, -8.169], [1.675, 10.266, -8.096], [4.806, 4.667, -8.077], [1.604, 4.63, -8.097], [0.027, 5.571, -7.563], [3.316, 0.041, -7.553], [3.134, 5.608, -7.499], [1.451, 2.839, -7.466], [0.048, 0.028, -7.506], [4.992, 8.396, -7.497], [1.7, 8.361, -7.467], [4.71, 2.787, -7.457], [0.019, 0.002, -5.56], [3.267, 11.226, -5.591], [1.576, 2.785, -5.521], [6.461, 5.619, -5.572], [4.82, 2.798, -5.527], [3.227, 5.626, -5.53], [1.646, 8.416, -5.533], [4.896, 8.425, -5.557], [4.874, 10.29, -4.894], [1.647, 10.294, -4.901], [6.437, 1.862, -4.877], [4.85, 4.691, -4.902], [3.196, 1.86, -4.884], [1.601, 4.681, -4.904], [6.503, 7.464, -4.887], [3.277, 7.482, -4.887], [4.858, 10.284, -2.929], [1.619, 10.284, -2.929], [6.478, 1.87, -2.929], [4.858, 4.675, -2.929], [3.239, 1.87, -2.929], [1.619, 4.675, -2.929], [6.478, 7.48, -2.929], [3.239, 7.48, -2.929], [0.0, 0.0, -2.296], [3.239, 11.219, -2.296], [1.619, 2.805, -2.296], [6.478, 5.61, -2.296], [4.858, 2.805, -2.296], [3.239, 5.61, -2.296], [1.619, 8.415, -2.296], [4.858, 8.415, -2.296], [0.0, 0.0, -0.316], [3.239, 11.219, -0.316], [1.619, 2.805, -0.316], [6.478, 5.61, -0.316], [4.858, 2.805, -0.316], [3.239, 5.61, -0.316], [1.619, 8.415, -0.316], [4.858, 8.415, -0.316], [4.858, 10.284, 0.316], [1.619, 10.284, 0.316], [6.478, 1.87, 0.316], [4.858, 4.675, 0.316], [3.239, 1.87, 0.316], [1.619, 4.675, 0.316], [6.478, 7.48, 0.316], [3.239, 7.48, 0.316], [4.858, 10.284, 2.296], [1.619, 10.284, 2.296], [6.478, 1.87, 2.296], [4.858, 4.675, 2.296], [3.239, 1.87, 2.296], [1.619, 4.675, 2.296], [6.478, 7.48, 2.296], [3.239, 7.48, 2.296], [0.0, 0.0, 2.929], [3.239, 11.219, 2.929], [1.619, 2.805, 2.929], [6.478, 5.61, 2.929], [4.858, 2.805, 2.929], [3.239, 5.61, 2.929], [1.619, 8.415, 2.929], [4.858, 8.415, 2.929], [0.017, -0.018, 4.917], [3.257, 11.207, 4.921], [1.629, 2.817, 4.919], [6.466, 5.63, 4.917], [4.859, 2.817, 4.92], [3.224, 5.631, 4.916], [1.611, 8.396, 4.912], [4.849, 8.395, 4.914], [4.876, 10.25, 5.522], [1.639, 10.251, 5.522], [6.482, 1.859, 5.472], [4.843, 4.704, 5.504], [3.243, 1.859, 5.498], [1.605, 4.7, 5.511], [6.47, 7.494, 5.568], [3.228, 7.494, 5.568], [1.684, 10.221, 7.513], [4.816, 4.721, 7.5], [6.489, 1.851, 7.47], [1.577, 4.71, 7.508], [4.918, 10.22, 7.516], [3.21, 7.515, 7.562], [6.458, 7.517, 7.563], [3.252, 1.848, 7.509], [4.886, 2.839, 7.984], [1.619, 2.827, 7.999], [3.301, 11.162, 8.046], [0.063, 11.18, 8.033], [6.434, 5.65, 8.133], [3.194, 5.648, 8.133], [4.829, 8.38, 8.259], [1.591, 8.391, 8.276], [4.899, 2.853, 9.994], [0.191, 11.191, 9.998], [1.658, 2.82, 10.018], [3.435, 11.194, 10.054], [3.291, 1.861, 10.328], [3.121, 5.659, 10.115], [6.366, 5.661, 10.116], [4.751, 8.357, 10.277], [1.52, 8.379, 10.296], [6.508, 1.862, 10.534], [5.057, 10.247, 10.734], [1.515, 4.7, 10.684], [4.752, 4.707, 10.693], [1.785, 10.28, 10.775], [6.363, 7.435, 11.032], [3.121, 7.43, 11.04], [6.319, 1.477, 12.835], [1.182, 4.411, 12.95], [5.977, 10.378, 12.978], [4.419, 4.545, 12.989], [2.626, 10.503, 13.055], [2.764, 7.586, 13.54], [5.971, 7.564, 13.545], [1.806, 1.348, 13.802], [4.383, 1.817, 13.893], [2.78, 3.54, 14.463], [1.1, 9.212, 14.462], [4.353, 9.294, 14.455], [6.023, 3.617, 14.471], [2.774, 6.058, 15.232], [5.995, 6.05, 15.238], [1.155, 0.278, 15.566], [4.414, 0.346, 15.496], [4.415, 3.366, 16.383], [1.174, 3.329, 16.336], [5.981, 8.936, 16.324], [2.76, 8.934, 16.33], [4.387, 7.131, 16.863], [1.149, 7.127, 16.866], [6.035, 1.542, 16.95], [2.811, 1.537, 16.977], [4.4, 4.845, 17.93], [1.169, 4.82, 17.899], [6.01, 10.413, 17.927], [2.782, 10.41, 17.93], [4.408, 1.794, 18.842], [1.169, 1.794, 18.834], [6.013, 7.397, 18.772], [2.768, 7.397, 18.775], [4.394, 9.213, 19.402], [1.153, 9.22, 19.398], [6.027, 3.619, 19.401], [2.785, 3.623, 19.408], [4.408, 0.311, 20.42], [1.165, 0.317, 20.42], [6.014, 5.938, 20.383], [2.772, 5.94, 20.389], [4.41, 3.356, 21.292], [1.17, 3.358, 21.291], [6.01, 8.958, 21.288], [2.773, 8.958, 21.288], [4.396, 7.139, 21.865], [1.145, 7.143, 21.858], [6.023, 1.531, 21.88], [2.794, 1.533, 21.872], [4.42, 4.807, 22.9], [1.172, 4.818, 22.899], [5.996, 10.414, 22.898], [2.77, 10.421, 22.897], [4.427, 1.794, 23.771], [1.187, 1.831, 23.741], [5.996, 7.408, 23.757], [2.757, 7.445, 23.728], [4.381, 9.232, 24.392], [1.135, 9.223, 24.378], [6.042, 3.62, 24.394], [2.803, 3.611, 24.386]]}, "structure_relaxed_in_r2scan": {"lattice_angstrom": [[6.478, 0.0, 0.0], [0.0, 11.219, 0.0], [-1.163, -0.996, 39.894]], "species": ["P", "P", "P", "P", "P", "P", "P", "P", "W", "W", "W", "W", "P", "P", "P", "P", "O", "O", "O", "O", "O", "O", "O", "O", "Zn", "Zn", "Zn", "Zn", "Zn", "Zn", "Zn", "O", "O", "O", "O", "O", "O", "O", "O", "Zn", "Zn", "Zn", "Zn", "Zn", "Zn", "Zn", "Zn", "O", "O", "O", "O", "O", "O", "O", "O", "Zn", "Zn", "Zn", "Zn", "Zn", "Zn", "Zn", "Zn", "O", "O", "O", "O", "O", "O", "O", "O", "Zn", "Zn", "Zn", "Zn", "Zn", "Zn", "Zn", "Zn", "O", "O", "O", "O", "O", "O", "O", "O", "Zn", "Zn", "Zn", "Zn", "Zn", "Zn", "Zn", "Zn", "O", "O", "O", "O", "O", "O", "O", "O", "Zn", "Zn", "Zn", "Zn", "Zn", "Zn", "Zn", "Zn", "O", "O", "O", "O", "O", "O", "O", "O", "Zn", "Zn", "Zn", "Zn", "Zn", "Zn", "Zn", "Zn", "O", "O", "O", "O", "O", "O", "O", "O", "Zn", "Zn", "Zn", "Zn", "Zn", "Zn", "Zn", "Zn", "O", "O", "O", "O", "Zn", "O", "O", "O", "O", "Zn", "Zn", "Zn", "Zn", "Zn", "Zn", "Zn", "P", "P", "P", "P", "P", "P", "P", "P", "P", "W", "W", "W", "W", "P", "P", "P", "P", "P", "P", "P", "P", "W", "W", "W", "W", "P", "P", "P", "P", "P", "P", "P", "P", "W", "W", "W", "W", "P", "P", "P", "P", "P", "P", "P", "P", "W", "W", "W", "W", "P", "P", "P", "P", "P", "P", "P", "P", "W", "W", "W", "W"], "cartesian_positions_angstrom": [[2.362, 1.359, -14.565], [3.901, 6.978, -14.576], [5.596, 1.343, -14.496], [0.673, 6.966, -14.499], [5.588, 4.208, -13.57], [0.675, 9.816, -13.557], [2.509, 4.246, -13.492], [3.769, 9.864, -13.5], [5.442, 8.177, -13.107], [0.83, 2.547, -13.086], [2.274, 8.047, -13.068], [4.004, 2.431, -13.055], [5.268, 5.948, -12.342], [0.994, 0.313, -12.295], [3.263, 0.344, -12.181], [3.021, 5.94, -12.171], [1.096, 2.804, -11.021], [5.193, 8.434, -10.866], [1.925, 8.385, -10.835], [4.351, 2.858, -10.814], [5.862, 5.688, -10.869], [0.373, 11.21, -10.789], [3.481, 11.113, -10.621], [2.948, 5.688, -10.579], [0.319, 7.394, -10.243], [6.032, 2.085, -10.174], [5.185, 10.211, -10.146], [3.561, 7.615, -10.062], [2.638, 2.397, -10.02], [1.865, 10.09, -9.966], [4.512, 4.584, -9.938], [0.114, 7.46, -8.258], [6.329, 1.866, -8.238], [3.086, 1.89, -8.195], [4.946, 10.276, -8.207], [3.362, 7.502, -8.132], [1.674, 10.262, -8.081], [4.81, 4.665, -8.062], [1.611, 4.638, -8.034], [0.024, 5.58, -7.566], [3.322, 0.026, -7.557], [3.15, 5.614, -7.488], [1.453, 2.832, -7.473], [0.051, 0.035, -7.516], [5.008, 8.4, -7.509], [1.697, 8.357, -7.48], [4.723, 2.78, -7.479], [0.022, 0.004, -5.555], [3.271, 11.221, -5.58], [1.575, 2.783, -5.508], [6.459, 5.62, -5.554], [4.82, 2.794, -5.53], [3.232, 5.626, -5.504], [1.647, 8.412, -5.528], [4.904, 8.426, -5.551], [4.879, 10.29, -4.903], [1.648, 10.291, -4.913], [6.436, 1.864, -4.886], [4.852, 4.684, -4.91], [3.198, 1.861, -4.896], [1.601, 4.68, -4.919], [6.507, 7.465, -4.894], [3.283, 7.488, -4.898], [4.858, 10.284, -2.929], [1.619, 10.284, -2.929], [6.478, 1.87, -2.929], [4.858, 4.675, -2.929], [3.239, 1.87, -2.929], [1.619, 4.675, -2.929], [6.478, 7.48, -2.929], [3.239, 7.48, -2.929], [0.0, 0.0, -2.296], [3.239, 11.219, -2.296], [1.619, 2.805, -2.296], [6.478, 5.61, -2.296], [4.858, 2.805, -2.296], [3.239, 5.61, -2.296], [1.619, 8.415, -2.296], [4.858, 8.415, -2.296], [0.0, 0.0, -0.316], [3.239, 11.219, -0.316], [1.619, 2.805, -0.316], [6.478, 5.61, -0.316], [4.858, 2.805, -0.316], [3.239, 5.61, -0.316], [1.619, 8.415, -0.316], [4.858, 8.415, -0.316], [4.858, 10.284, 0.316], [1.619, 10.284, 0.316], [6.478, 1.87, 0.316], [4.858, 4.675, 0.316], [3.239, 1.87, 0.316], [1.619, 4.675, 0.316], [6.478, 7.48, 0.316], [3.239, 7.48, 0.316], [4.858, 10.284, 2.296], [1.619, 10.284, 2.296], [6.478, 1.87, 2.296], [4.858, 4.675, 2.296], [3.239, 1.87, 2.296], [1.619, 4.675, 2.296], [6.478, 7.48, 2.296], [3.239, 7.48, 2.296], [0.0, 0.0, 2.929], [3.239, 11.219, 2.929], [1.619, 2.805, 2.929], [6.478, 5.61, 2.929], [4.858, 2.805, 2.929], [3.239, 5.61, 2.929], [1.619, 8.415, 2.929], [4.858, 8.415, 2.929], [0.018, -0.022, 4.903], [3.258, 11.203, 4.904], [1.628, 2.813, 4.902], [6.466, 5.629, 4.903], [4.858, 2.814, 4.904], [3.223, 5.629, 4.902], [1.611, 8.396, 4.896], [4.849, 8.394, 4.899], [4.876, 10.249, 5.538], [1.642, 10.25, 5.535], [6.482, 1.856, 5.482], [4.844, 4.703, 5.512], [3.242, 1.854, 5.507], [1.605, 4.697, 5.519], [6.471, 7.497, 5.577], [3.228, 7.496, 5.578], [1.688, 10.214, 7.502], [4.816, 4.714, 7.487], [6.486, 1.843, 7.456], [1.575, 4.697, 7.496], [4.916, 10.213, 7.508], [3.208, 7.511, 7.549], [6.46, 7.516, 7.55], [3.246, 1.838, 7.492], [4.88, 2.829, 7.998], [1.615, 2.815, 8.026], [3.3, 11.153, 8.087], [0.065, 11.168, 8.06], [6.436, 5.65, 8.144], [3.19, 5.646, 8.145], [4.83, 8.37, 8.284], [1.593, 8.388, 8.308], [4.889, 2.844, 9.982], [0.203, 11.174, 10.001], [1.651, 2.806, 10.02], [3.446, 11.192, 10.067], [3.282, 1.855, 10.368], [3.119, 5.661, 10.106], [6.375, 5.666, 10.106], [4.749, 8.336, 10.272], [1.522, 8.37, 10.298], [6.494, 1.845, 10.562], [5.061, 10.223, 10.762], [1.523, 4.7, 10.701], [4.763, 4.714, 10.677], [1.783, 10.265, 10.843], [6.362, 7.43, 11.078], [3.116, 7.424, 11.084], [6.255, 1.418, 12.826], [1.164, 4.374, 12.953], [5.982, 10.321, 12.985], [4.434, 4.483, 12.952], [2.653, 10.53, 13.086], [2.786, 7.59, 13.573], [5.984, 7.578, 13.582], [1.747, 1.386, 13.821], [4.402, 1.797, 13.904], [2.789, 3.523, 14.444], [1.125, 9.207, 14.504], [4.362, 9.274, 14.508], [5.988, 3.66, 14.499], [2.768, 6.081, 15.272], [6.004, 6.079, 15.282], [1.148, 0.29, 15.581], [4.425, 0.342, 15.514], [4.41, 3.374, 16.41], [1.182, 3.338, 16.344], [5.99, 8.958, 16.356], [2.774, 8.957, 16.372], [4.388, 7.162, 16.914], [1.158, 7.158, 16.909], [6.033, 1.562, 16.976], [2.811, 1.559, 16.983], [4.398, 4.864, 17.942], [1.172, 4.838, 17.903], [6.019, 10.431, 17.944], [2.787, 10.432, 17.956], [4.397, 1.825, 18.876], [1.164, 1.824, 18.871], [6.017, 7.42, 18.815], [2.773, 7.423, 18.825], [4.4, 9.231, 19.444], [1.158, 9.233, 19.438], [6.031, 3.639, 19.436], [2.78, 3.641, 19.44], [4.406, 0.33, 20.432], [1.167, 0.332, 20.432], [6.016, 5.956, 20.407], [2.773, 5.954, 20.417], [4.405, 3.361, 21.326], [1.167, 3.367, 21.321], [6.014, 8.971, 21.326], [2.777, 8.972, 21.322], [4.393, 7.159, 21.914], [1.153, 7.161, 21.911], [6.028, 1.543, 21.919], [2.789, 1.541, 21.92], [4.433, 4.807, 22.929], [1.175, 4.813, 22.922], [5.99, 10.418, 22.93], [2.768, 10.421, 22.924], [4.431, 1.79, 23.793], [1.178, 1.823, 23.772], [5.997, 7.4, 23.784], [2.762, 7.437, 23.765], [4.367, 9.224, 24.436], [1.132, 9.211, 24.412], [6.06, 3.617, 24.452], [2.808, 3.607, 24.421]]}}, {"contact_face": "(110)", "contact_strains_percent": [-2.6, -3.4], "area_angstrom2": 54.5, "formula": "O54P32W14Zn54", "electron_barrier_eV": 0.26, "hole_barrier_eV": 2.24, "interface_energy_J_per_m2": 1.51, "rough_electron_barrier_at_the_opposite_face_eV": 0.83, "k_mesh": [6, 4, 1], "largest_force_eV_per_angstrom": 0.114, "relaxation_settled": true, "thickest_mixed_layer_angstrom": 0.0, "contact_atoms": 46, "contact_atoms_over_3.6_angstrom_from_the_semiconductors": 31, "structure_from_the_learned_potential": {"lattice_angstrom": [[0.0, 5.61, 0.0], [-9.716, 0.0, 0.0], [-1.457, 0.458, 36.564]], "species": ["W", "W", "P", "P", "P", "P", "P", "P", "P", "P", "W", "W", "O", "O", "O", "O", "O", "O", "Zn", "Zn", "Zn", "Zn", "Zn", "Zn", "O", "O", "O", "O", "O", "O", "Zn", "Zn", "Zn", "Zn", "Zn", "Zn", "O", "O", "O", "O", "O", "O", "Zn", "Zn", "Zn", "Zn", "Zn", "Zn", "O", "O", "O", "O", "O", "O", "Zn", "Zn", "Zn", "Zn", "Zn", "Zn", "O", "O", "O", "O", "O", "O", "Zn", "Zn", "Zn", "Zn", "Zn", "Zn", "O", "O", "O", "O", "O", "O", "Zn", "Zn", "Zn", "Zn", "Zn", "Zn", "O", "O", "O", "O", "O", "O", "Zn", "Zn", "Zn", "Zn", "Zn", "Zn", "O", "O", "O", "O", "O", "O", "Zn", "Zn", "Zn", "Zn", "Zn", "Zn", "O", "O", "O", "O", "O", "O", "Zn", "Zn", "Zn", "Zn", "Zn", "Zn", "P", "P", "P", "P", "P", "P", "P", "P", "W", "W", "W", "W", "P", "P", "P", "P", "P", "P", "P", "P", "W", "W", "W", "W", "P", "P", "P", "P", "P", "P", "P", "P", "W", "W"], "cartesian_positions_angstrom": [[-2.425, 2.827, -15.021], [-7.273, 2.833, -14.999], [-1.475, 0.669, -14.333], [-6.296, 0.674, -14.251], [-3.059, 4.885, -13.955], [-7.906, 4.9, -13.967], [-0.668, 3.532, -13.496], [-5.482, 3.545, -13.489], [-8.78, 2.072, -13.237], [-3.924, 2.062, -13.2], [-9.658, 0.027, -12.634], [-4.761, -0.003, -12.46], [-6.218, 0.009, -10.932], [-3.483, 5.566, -10.816], [-0.013, 5.586, -10.728], [-1.644, 2.765, -10.706], [-8.051, 2.826, -10.67], [-4.87, 2.793, -10.516], [-7.872, 4.66, -10.213], [-1.816, 4.592, -10.2], [-3.237, 1.872, -10.154], [-6.483, 1.862, -10.15], [-9.707, 2.063, -10.113], [-4.897, 4.53, -9.817], [-1.643, 4.696, -8.235], [-8.066, 4.715, -8.248], [-3.224, 1.845, -8.133], [0.004, 1.887, -8.151], [-6.493, 1.847, -8.136], [-4.866, 4.677, -7.932], [-8.09, 2.836, -7.553], [-4.857, 2.729, -7.487], [-1.624, 2.82, -7.541], [-0.002, 5.612, -7.594], [-3.199, 0.016, -7.45], [-6.523, 0.026, -7.433], [-6.494, 0.004, -5.482], [-8.103, 2.818, -5.567], [-3.223, 0.001, -5.493], [-4.858, 2.793, -5.513], [-0.0, -0.0, -5.599], [-1.612, 2.814, -5.558], [-8.123, 4.672, -4.9], [0.002, 1.862, -4.924], [-4.857, 4.669, -4.906], [-6.494, 1.887, -4.896], [-1.597, 4.672, -4.902], [-3.225, 1.881, -4.897], [-8.097, 4.675, -2.929], [0.0, 1.87, -2.929], [-4.858, 4.675, -2.929], [-6.478, 1.87, -2.929], [-1.619, 4.675, -2.929], [-3.239, 1.87, -2.929], [-6.478, 0.0, -2.296], [-8.097, 2.805, -2.296], [-3.239, 0.0, -2.296], [-4.858, 2.805, -2.296], [0.0, 0.0, -2.296], [-1.619, 2.805, -2.296], [-6.478, 0.0, -0.316], [-8.097, 2.805, -0.316], [-3.239, 0.0, -0.316], [-4.858, 2.805, -0.316], [0.0, 0.0, -0.316], [-1.619, 2.805, -0.316], [-8.097, 4.675, 0.316], [0.0, 1.87, 0.316], [-4.858, 4.675, 0.316], [-6.478, 1.87, 0.316], [-1.619, 4.675, 0.316], [-3.239, 1.87, 0.316], [-8.097, 4.675, 2.296], [0.0, 1.87, 2.296], [-4.858, 4.675, 2.296], [-6.478, 1.87, 2.296], [-1.619, 4.675, 2.296], [-3.239, 1.87, 2.296], [-6.478, 0.0, 2.929], [-8.097, 2.805, 2.929], [-3.239, 0.0, 2.929], [-4.858, 2.805, 2.929], [0.0, 0.0, 2.929], [-1.619, 2.805, 2.929], [-6.472, -0.005, 4.915], [-8.097, 2.805, 4.912], [-3.244, -0.001, 4.919], [-4.858, 2.806, 4.909], [-0.004, 0.001, 4.917], [-1.625, 2.811, 4.913], [-8.097, 4.675, 5.521], [-0.006, 1.875, 5.515], [-4.858, 4.665, 5.541], [-6.475, 1.868, 5.513], [-1.625, 4.676, 5.535], [-3.243, 1.871, 5.524], [-6.473, 1.865, 7.497], [-0.011, 1.89, 7.503], [-3.244, 1.876, 7.511], [-8.094, 4.676, 7.513], [-1.624, 4.685, 7.532], [-4.858, 4.643, 7.538], [-9.71, 0.021, 8.09], [-3.256, 0.014, 8.119], [-8.09, 2.795, 8.101], [-6.47, 0.005, 8.104], [-1.633, 2.806, 8.13], [-4.866, 2.768, 8.168], [-8.084, 2.792, 10.079], [-9.687, 0.054, 10.086], [-3.285, 0.034, 10.105], [-6.458, 0.015, 10.096], [-1.642, 2.828, 10.126], [-4.89, 2.709, 10.166], [-1.617, 4.721, 10.652], [-4.88, 4.627, 10.691], [-8.074, 4.688, 10.676], [-0.002, 1.905, 10.774], [-6.537, 1.833, 10.868], [-3.236, 1.875, 10.886], [-1.803, 5.222, 12.94], [-8.097, 4.267, 12.981], [-4.689, 4.162, 12.996], [-9.547, 2.602, 13.093], [-2.681, 1.705, 13.305], [-6.857, 1.64, 13.39], [-9.676, 5.392, 14.0], [-5.363, 0.188, 14.102], [-1.455, 3.474, 14.717], [-6.355, 3.628, 14.726], [-8.702, 1.654, 15.228], [-3.9, 1.655, 15.381], [-2.867, 5.13, 15.909], [-7.744, 5.151, 15.977], [-4.474, 3.783, 16.327], [-9.327, 3.736, 16.336], [-6.885, 2.262, 16.751], [-2.032, 2.232, 16.787], [-5.33, 0.888, 17.202], [-0.438, 0.881, 17.127], [-6.316, 4.367, 17.844], [-1.448, 4.359, 17.825], [-8.739, 2.46, 18.394], [-3.88, 2.466, 18.399], [-7.748, 0.332, 19.078], [-2.883, 0.327, 19.057], [-4.461, 4.569, 19.469], [-9.316, 4.56, 19.466], [-6.892, 3.074, 19.894], [-2.028, 3.072, 19.888], [-5.317, 1.708, 20.298], [-0.448, 1.71, 20.295], [-6.314, 5.183, 20.944], [-1.447, 5.182, 20.918]]}, "structure_relaxed_in_r2scan": {"lattice_angstrom": [[0.0, 5.61, 0.0], [-9.716, 0.0, 0.0], [-1.435, 0.5, 36.624]], "species": ["W", "W", "P", "P", "P", "P", "P", "P", "P", "P", "W", "W", "O", "O", "O", "O", "O", "O", "Zn", "Zn", "Zn", "Zn", "Zn", "Zn", "O", "O", "O", "O", "O", "O", "Zn", "Zn", "Zn", "Zn", "Zn", "Zn", "O", "O", "O", "O", "O", "O", "Zn", "Zn", "Zn", "Zn", "Zn", "Zn", "O", "O", "O", "O", "O", "O", "Zn", "Zn", "Zn", "Zn", "Zn", "Zn", "O", "O", "O", "O", "O", "O", "Zn", "Zn", "Zn", "Zn", "Zn", "Zn", "O", "O", "O", "O", "O", "O", "Zn", "Zn", "Zn", "Zn", "Zn", "Zn", "O", "O", "O", "O", "O", "O", "Zn", "Zn", "Zn", "Zn", "Zn", "Zn", "O", "O", "O", "O", "O", "O", "Zn", "Zn", "Zn", "Zn", "Zn", "Zn", "O", "O", "O", "O", "O", "O", "Zn", "Zn", "Zn", "Zn", "Zn", "Zn", "P", "P", "P", "P", "P", "P", "P", "P", "W", "W", "W", "W", "P", "P", "P", "P", "P", "P", "P", "P", "W", "W", "W", "W", "P", "P", "P", "P", "P", "P", "P", "P", "W", "W"], "cartesian_positions_angstrom": [[-2.429, 2.839, -15.066], [-7.272, 2.846, -15.046], [-1.439, 0.683, -14.353], [-6.303, 0.689, -14.249], [-3.046, 4.927, -13.94], [-7.92, 4.934, -13.976], [-0.644, 3.551, -13.52], [-5.453, 3.552, -13.495], [-8.775, 2.061, -13.27], [-3.882, 2.056, -13.236], [-9.658, 0.024, -12.621], [-4.762, 0.015, -12.491], [-6.204, -0.002, -10.925], [-3.493, 5.57, -10.793], [-0.027, 5.618, -10.732], [-1.651, 2.779, -10.687], [-8.053, 2.82, -10.636], [-4.871, 2.772, -10.509], [-7.87, 4.663, -10.228], [-1.829, 4.609, -10.2], [-3.236, 1.86, -10.143], [-6.485, 1.845, -10.15], [-9.716, 2.073, -10.099], [-4.887, 4.518, -9.822], [-1.642, 4.696, -8.22], [-8.068, 4.717, -8.246], [-3.224, 1.842, -8.112], [0.001, 1.886, -8.128], [-6.494, 1.838, -8.119], [-4.869, 4.666, -7.923], [-8.088, 2.838, -7.564], [-4.86, 2.723, -7.489], [-1.627, 2.824, -7.542], [-0.0, 5.611, -7.592], [-3.205, 0.01, -7.449], [-6.52, 0.017, -7.432], [-6.496, -0.002, -5.474], [-8.103, 2.815, -5.565], [-3.223, -0.004, -5.485], [-4.859, 2.785, -5.505], [0.001, -0.004, -5.59], [-1.612, 2.811, -5.549], [-8.123, 4.667, -4.904], [0.004, 1.862, -4.933], [-4.858, 4.664, -4.913], [-6.495, 1.882, -4.903], [-1.597, 4.67, -4.906], [-3.225, 1.877, -4.904], [-8.097, 4.675, -2.929], [0.0, 1.87, -2.929], [-4.858, 4.675, -2.929], [-6.478, 1.87, -2.929], [-1.619, 4.675, -2.929], [-3.239, 1.87, -2.929], [-6.478, 0.0, -2.296], [-8.097, 2.805, -2.296], [-3.239, 0.0, -2.296], [-4.858, 2.805, -2.296], [0.0, 0.0, -2.296], [-1.619, 2.805, -2.296], [-6.478, 0.0, -0.316], [-8.097, 2.805, -0.316], [-3.239, 0.0, -0.316], [-4.858, 2.805, -0.316], [0.0, 0.0, -0.316], [-1.619, 2.805, -0.316], [-8.097, 4.675, 0.316], [0.0, 1.87, 0.316], [-4.858, 4.675, 0.316], [-6.478, 1.87, 0.316], [-1.619, 4.675, 0.316], [-3.239, 1.87, 0.316], [-8.097, 4.675, 2.296], [0.0, 1.87, 2.296], [-4.858, 4.675, 2.296], [-6.478, 1.87, 2.296], [-1.619, 4.675, 2.296], [-3.239, 1.87, 2.296], [-6.478, 0.0, 2.929], [-8.097, 2.805, 2.929], [-3.239, 0.0, 2.929], [-4.858, 2.805, 2.929], [0.0, 0.0, 2.929], [-1.619, 2.805, 2.929], [-6.475, -0.008, 4.909], [-8.099, 2.803, 4.904], [-3.246, -0.005, 4.913], [-4.86, 2.803, 4.901], [-0.003, -0.003, 4.908], [-1.625, 2.806, 4.904], [-8.099, 4.672, 5.529], [-0.005, 1.871, 5.519], [-4.861, 4.662, 5.545], [-6.477, 1.866, 5.517], [-1.623, 4.673, 5.535], [-3.244, 1.87, 5.524], [-6.48, 1.865, 7.49], [-0.009, 1.883, 7.493], [-3.248, 1.878, 7.499], [-8.101, 4.675, 7.509], [-1.623, 4.68, 7.518], [-4.867, 4.641, 7.53], [-9.716, 0.019, 8.113], [-3.254, 0.012, 8.111], [-8.095, 2.795, 8.122], [-6.479, 0.006, 8.117], [-1.629, 2.801, 8.135], [-4.871, 2.765, 8.178], [-8.088, 2.794, 10.088], [-9.704, 0.05, 10.096], [-3.281, 0.028, 10.082], [-6.467, 0.012, 10.097], [-1.633, 2.814, 10.115], [-4.893, 2.707, 10.166], [-1.626, 4.7, 10.676], [-4.874, 4.637, 10.678], [-8.084, 4.691, 10.7], [-0.002, 1.896, 10.816], [-6.545, 1.835, 10.894], [-3.231, 1.87, 10.872], [-1.881, 5.132, 12.965], [-8.129, 4.297, 13.003], [-4.692, 4.181, 12.992], [-9.519, 2.586, 13.113], [-2.696, 1.689, 13.273], [-6.89, 1.594, 13.386], [-9.732, 5.375, 14.007], [-5.373, 0.205, 14.121], [-1.464, 3.403, 14.75], [-6.312, 3.609, 14.747], [-8.693, 1.635, 15.267], [-3.815, 1.655, 15.378], [-2.849, 5.127, 15.97], [-7.717, 5.13, 15.999], [-4.457, 3.765, 16.337], [-9.317, 3.747, 16.337], [-6.87, 2.262, 16.758], [-2.034, 2.231, 16.864], [-5.303, 0.912, 17.225], [-0.428, 0.889, 17.166], [-6.287, 4.37, 17.875], [-1.416, 4.364, 17.866], [-8.71, 2.486, 18.41], [-3.855, 2.501, 18.455], [-7.725, 0.355, 19.115], [-2.871, 0.353, 19.108], [-4.457, 4.613, 19.505], [-9.3, 4.603, 19.483], [-6.883, 3.098, 19.946], [-2.018, 3.09, 19.957], [-5.303, 1.742, 20.349], [-0.418, 1.743, 20.323], [-6.283, 5.215, 20.992], [-1.411, 5.208, 20.946]]}}], "notes_on_the_results": {"notes": ["at electron barriers under 0.37 eV the Fermi level is inside r²SCAN's own conduction band, whose electrons may hold the barrier up", "the search could add or remove atoms at the chemical potentials given, as if from a reservoir, and the interface energy includes what that gained; had the two crystals been their only source, with pure elements left over, the same cells would give 1.84 J/m², or less if those elements reacted in turn"]}, "run_times": ["structure search with the learned potential PET-MAD, 2 runs (154 to 220 atoms): 754 to 943 s each on 16 vCPUs (AMD EPYC).", "r²SCAN relaxation in our DFT code, 2 runs (154 to 220 atoms): 344 to 698 s each on 16 vCPUs (Intel Xeon).", "r²SCAN single point in our DFT code (220 atoms): 1,192 s on 16 vCPUs (Intel Xeon).", "r²SCAN single point in our DFT code (154 atoms): 299 s on 16 vCPUs (Intel Xeon)."]}